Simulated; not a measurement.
{"series": "Capture at the (+1/0) level of defects on a site of As in zinc-blende AlAs", "what_changes": "the atom that is put in", "about": "These values are gathered from the members' own records, and the series may have further members that aren't given here. A pair of members is compared in the methods that have both. The methods disagree on it if two put it in opposite orders, each by more than any stated margin, and it's otherwise too close to tell if one is within that margin. Signs are counted likewise. A percentage is null where the mean size is within the margin. Agreement between methods doesn't show that they're right.", "quantities": [{"quantity": "the level above the valence band, in eV", "methods_and_checks": ["DFT, in supercells of 120 to 224 sites, with the screened hybrid HSE06, r²SCAN with 1/ε∞ of exact exchange (DD-r²SCAN), the middle-range hybrid HISS and plain r²SCAN. Each has its own band edges and its own curves, along the line between the two charges' minima. A small v is a vacancy. HSE06's levels passed their lab check, missing 55 measured ones, mostly in Si, Ge and GaN, by 0.13 eV on average (10% of the gap), while HISS's and r²SCAN's failed it. HSE06's differences within a host missed by 0.14 eV, nearly their own mean size, its only three in oxides were about 0.4 eV too shallow, and no gate oxide or silicon nitride was checked."], "members": [{"member": "v_As", "note": "0 is never the stable charge. Its own record has further notes.", "HSE06": 1.37, "DD-r²SCAN": 1.48, "HISS": 1.69, "r²SCAN": 1.14}, {"member": "O_As", "note": "Its own record has further notes.", "HSE06": 1.42, "DD-r²SCAN": 1.48, "HISS": 1.66, "r²SCAN": 1.15}, {"member": "Al_As", "note": "Its own record has further notes.", "HSE06": 0.75, "DD-r²SCAN": 0.84, "HISS": 0.94}]}, {"quantity": "the mean of the two charges' relaxation energies, in eV", "methods_and_checks": ["DFT, in supercells of 120 to 224 sites, with the screened hybrid HSE06, r²SCAN with 1/ε∞ of exact exchange (DD-r²SCAN), the middle-range hybrid HISS and plain r²SCAN. Each has its own band edges and its own curves, along the line between the two charges' minima. A small v is a vacancy. These missed their lab check: 20 in HSE06, mostly in GaN, were too large by 0.17 eV on average (53% of their mean), as an offset and not a factor, though changes within a host were good to 28%."], "members": [{"member": "v_As", "note": "0 is never the stable charge. Its own record has further notes.", "HSE06": 0.55, "DD-r²SCAN": 0.54, "r²SCAN": 0.51}, {"member": "O_As", "note": "Its own record has further notes.", "HSE06": 0.45, "DD-r²SCAN": 0.49, "HISS": 0.51, "r²SCAN": 0.44}, {"member": "Al_As", "note": "Its own record has further notes.", "HISS": 0.34, "r²SCAN": 0.27}]}, {"quantity": "the classical barrier to capturing an electron, in eV, where the level is in the gap and the curves give one under 2.5", "methods_and_checks": ["DFT, in supercells of 120 to 224 sites, with the screened hybrid HSE06, r²SCAN with 1/ε∞ of exact exchange (DD-r²SCAN), the middle-range hybrid HISS and plain r²SCAN. Each has its own band edges and its own curves, along the line between the two charges' minima. A small v is a vacancy. These missed their lab check: half of 16 in HSE06 were 0.12 to 2.3 eV where the measured activation energy is under 0.09, so a high one doesn't show that the real capture is slow."], "members": [{"member": "v_As", "note": "0 is never the stable charge. Its own record has further notes. HSE06's, DD-r²SCAN's, HISS's and r²SCAN's rest on an extended curve.", "HSE06": 0.02, "DD-r²SCAN": 0.06, "HISS": 0.01, "r²SCAN": 0.02}, {"member": "O_As", "note": "Its own record has further notes. HSE06's is not found, as the level stops moving."}, {"member": "Al_As", "note": "Its own record has further notes. HSE06's, DD-r²SCAN's, HISS's and r²SCAN's rest on an extended curve."}]}, {"quantity": "the classical barrier to capturing a hole, in eV, where the level is in the gap and the curves give one under 2.5", "methods_and_checks": ["DFT, in supercells of 120 to 224 sites, with the screened hybrid HSE06, r²SCAN with 1/ε∞ of exact exchange (DD-r²SCAN), the middle-range hybrid HISS and plain r²SCAN. Each has its own band edges and its own curves, along the line between the two charges' minima. A small v is a vacancy. These missed their lab check: half of 16 in HSE06 were 0.12 to 2.3 eV where the measured activation energy is under 0.09, so a high one doesn't show that the real capture is slow."], "members": [{"member": "v_As", "note": "0 is never the stable charge. Its own record has further notes. HSE06's, HISS's and r²SCAN's rest on an extended curve."}, {"member": "O_As", "note": "Its own record has further notes."}, {"member": "Al_As", "note": "Its own record has further notes. HSE06's, DD-r²SCAN's and r²SCAN's rest on an extended curve.", "r²SCAN": 0.08}]}]}